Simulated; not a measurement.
{"formula": "La3MoN5", "space_group": "I4/mcm", "property": "electric field gradients and quadrupole couplings", "method": {"name": "r²SCAN", "program": "dft", "known_error": "In our tests on 74 crystals, 83 quadrupole couplings of various elements lay typically 10% from the measured ones, and within 25% four times in five, though small ones can be far off."}, "notes": ["The gradients are for atoms at rest. Vzz is the tensor's principal value of largest size. A coupling is the size of eQVzz/h, for the isotope's tabulated quadrupole moment Q (Stone, IAEA, INDC(NDS)-0833, 2021). A site's number counts its element's sites in the structure's order."], "values": {"sites": {"La1": {"Vzz_1e21_V_per_m2": -3.37, "asymmetry": 0.0, "isotope": "139La", "quadrupole_coupling_size_MHz": 16.8, "highest_NQR_line_MHz": 3.59}, "La2": {"Vzz_1e21_V_per_m2": -18.9, "asymmetry": 0.58, "isotope": "139La", "quadrupole_coupling_size_MHz": 94.1, "highest_NQR_line_MHz": 19.5}, "Mo": {"Vzz_1e21_V_per_m2": -1.4, "asymmetry": 0.0, "isotope": "95Mo", "quadrupole_coupling_size_MHz": 0.747, "highest_NQR_line_MHz": 0.224}, "N1": {"Vzz_1e21_V_per_m2": 2.86, "asymmetry": 0.0, "Vzz_axis": "along c", "isotope": "14N", "quadrupole_coupling_size_MHz": 1.41, "highest_NQR_line_MHz": 1.06}, "N2": {"Vzz_1e21_V_per_m2": -2.09, "asymmetry": 0.48, "Vzz_axis": "towards a neighbouring Mo", "isotope": "14N", "quadrupole_coupling_size_MHz": 1.03, "highest_NQR_line_MHz": 0.898}}}, "structure": {"cell": {"a": 6.937, "c": 11.738}, "sites": [["La", "4a", 0, 0, 0.25], ["La", "8h", 0.1783, 0.6783, 0], ["Mo", "4b", 0, 0.5, 0.25], ["N", "4c", 0, 0, 0], ["N", "16l", 0.149, 0.649, 0.3462]], "relaxed_in": "r²SCAN", "starting_structure": "a calculated one from the Open Quantum Materials Database"}, "ground_state": {"method": "r²SCAN", "program": "dft", "energy_above_hull_meV_per_atom": 12, "magnetic_order": "none"}, "notes_on_the_results": {"notes": ["By Löwdin's projections, N1's p orbital along the axis of Vzz holds 1.33 electrons, and the two across it 1.39 each on average; N2's p orbital along the axis of Vzz holds 1.36 electrons, and the two across it 1.36 each on average. These counts move charge from anions to cations, so they compare only between sites with like neighbours, and to about 0.03 electron. In our tests an imbalance of under 0.2 electron followed the gradient poorly.", "The remaining notes are on the crystal's structure and ground state.", "At its size, the gap in r²SCAN is typically 20 to 40% too narrow, by our tests, and can be under half the real one."]}, "run_times": {"this_property": ["r²SCAN single point with electric field gradients (18 atoms, 128 k-points): 12 s on 4 vCPUs (AMD EPYC).", "r²SCAN single point (18 atoms, 128 k-points): 20 s on 4 vCPUs (AMD EPYC).", "Together these used 2.1 vCPU-minutes."]}}